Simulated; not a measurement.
{"formula": "ThCo2SiC", "space_group": "Cmcm", "property": "relaxed structure and formation energy", "method": {"name": "r²SCAN", "program": "our DFT code", "known_error": "On magnetic metals in our tests, it missed measured formation enthalpies by 0.08 eV per atom and volumes by 2% on average. Its competing phases and elements may have used any of our builds. Put on one zero, their energies agreed within 0.13 meV per atom in nine of ten, but about one magnetic run in fifty ended in another state."}, "notes": ["A learned potential took the relaxation's first steps, and DFT finished it. No distortion of lower symmetry was looked for, except any that an order of spins or orbitals brings, so the crystal may be unstable against one.", "The values with spin–orbit coupling rest on a further run, with no atom moved and the spins started along c. All the others leave it out. In our tests on ThN and ThTe, the coupling raised the formation energy by 0.01 eV per atom in our DFT code, but by 0.06 and 0.03 in VASP.", "The hull is built from a list of measured and predicted phases of these elements, in the same method. Most of those were relaxed by a learned potential and then loosely by DFT, which in a few left the potential's cell as it was.", "In our tests the cohesive energies of 22 transition metals missed by 0.4 eV per atom on average, and a compound carries its elements' errors in proportion.", "In our tests the cohesive energies of Th to Cm missed by up to 1 eV per atom.", "The states at the Fermi level are averaged over about 0.1 eV.", "Our list of phases has no other structure of this formula, so none was compared.", "r²SCAN puts the magnetic metals Cr, Fe and Co too low in energy beside many of their compounds, so one that has been made can seem unstable, most of all where that element is among its competing phases. In our tests, the formation energies of CoSb, Co₂P, Zr₂Co, HfCo₂, FeGe, FeSi and Cr₃Si lay about 0.1 to 0.2 eV per atom above measured ones, but those of Pt's alloys with Cr or Fe (CrPt₃, FePt, FePt₃ and Fe₃Pt) lay about as far below.", "Thorium has no stable isotope, so this crystal is radioactive.", "r²SCAN can give a metal moments that are too large, or that the real one lacks, and can choose the wrong order."], "structure": {"cell": {"a": 3.869, "b": 10.764, "c": 6.741}, "sites": [["Th", "4c", 0, 0.4419, 0.25], ["Co", "8f", 0, 0.1644, 0.0573], ["Si", "4c", 0, 0.7229, 0.25], ["C", "4a", 0, 0, 0]], "relaxed_in": "r²SCAN", "before_relaxation": {"source": "a calculated one from the Alexandria database", "space_group": "Cmcm", "cell": {"a": 3.861, "b": 10.788, "c": 6.781}, "sites": [["Th", "4c", 0, 0.4428, 0.25], ["Co", "8f", 0, 0.1638, 0.0556], ["Si", "4c", 0, 0.7228, 0.25], ["C", "4a", 0, 0, 0]]}}, "values": {"formation_energy_eV_per_atom": -0.459, "energy_above_hull_meV_per_atom": 43, "cohesive_energy_eV_per_atom": 5.99, "band_gap_eV": 0.0, "states_at_fermi_level_per_eV_per_atom": 0.55, "unenhanced_sommerfeld_coefficient_mJ_per_K2_per_mol_of_atoms": 1.3, "density_g_per_cm3": 9.23, "volume_Å3_per_atom": 14.04, "magnetic_order": "antiferromagnetic", "kind_of_order_is_decided_in_this_method": true, "net_moment_μB_per_formula_unit": 0.0, "formation_energy_with_spin_orbit_eV_per_atom": -0.463, "band_gap_with_spin_orbit_eV": 0.0, "states_at_fermi_level_with_spin_orbit_per_eV_per_atom": 0.54, "dimensions_of_bonding": 3, "is_polar": false, "nearest_neighbours_Å": {"Co–C": 1.81, "Co–Si": 2.4, "Th–C": 2.64}, "neighbours": {"Th": "4 C at 2.64 Å, 3 Si (1 at 3.03 and 2 at 3.05 Å), 10 Co (4 at 3.06, 2 at 3.26 and 4 at 3.34 Å) and 2 Th at 3.60 Å", "Co": "1 C at 1.81 Å, 3 Si (1 at 2.40 and 2 at 2.41 Å), 3 Co (1 at 2.60 and 2 at 2.78 Å) and 5 Th (2 at 3.06, 1 at 3.26 and 2 at 3.34 Å)", "Si": "6 Co (2 at 2.40 and 4 at 2.41 Å) and 3 Th (1 at 3.03 and 2 at 3.05 Å)", "C": "2 Co at 1.81 Å (180° apart) and 4 Th at 2.64 Å [CCo₂Th₄ octahedron, angles 85 to 95°]"}, "shortest_distances_of_other_pairs_Å": {"Si–Si": 3.87}, "lowest_mixture_of_other_formulas": [{"formula": "ThCo2Si2", "space_group": "I4/mmm", "share_of_atoms": 0.5, "formation_energy_eV_per_atom": -0.74, "structure_is_from": "the Materials Project"}, {"formula": "ThCoC2", "space_group": "Amm2", "share_of_atoms": 0.4, "formation_energy_eV_per_atom": -0.33, "structure_is_from": "the Materials Project"}, {"formula": "Co", "share_of_atoms": 0.1}], "energy_above_that_mixture_meV_per_atom": 43}, "notes_on_the_results": {"notes": ["Through its 4 C, Th shares edges with 4 Th, and corners with 4 Th (Th–C–Th 180°). That count leaves out Co and Si.", "The formation energy is relative to fcc Th, ferromagnetic fcc Co (lower in r²SCAN than its usual form), diamond Si and graphite."]}, "run_times": {"relaxation_and_ground_state": ["The learned potential PET-OMat, first guess at the structure, which DFT may not use (10 atoms): 14 s on 4 vCPUs (Intel Xeon).", "Our DFT code, r²SCAN single point, 8 runs (10 atoms): from 13 s (240 k-points, light settings) to 66 s (240 k-points, spin-polarised, light settings) on 4 vCPUs (Intel Xeon), summing to 4.5 min.", "Our DFT code, r²SCAN single point, 11 runs (spin-polarised): from 17 s (20 atoms, 120 k-points, light settings) to 77 s (20 atoms, 336 k-points) on 16 vCPUs (Intel Xeon), summing to 7.5 min.", "Our DFT code, r²SCAN relaxation, 5 runs (spin-polarised): from 24 s (10 atoms, 300 k-points, 6 steps) to 43 s (10 atoms, 300 k-points, 8 steps) on 16 vCPUs (Intel Xeon), summing to 2.7 min.", "Our DFT code, r²SCAN single point with band energies (20 atoms, 336 k-points, bands at 165 k-points, spin-polarised): 63 s on 16 vCPUs (Intel Xeon).", "Our DFT code, r²SCAN single point with density of states (20 atoms, 72 k-points, 576-point k-mesh for the density of states, spin-polarised): 53 s on 16 vCPUs (Intel Xeon).", "Our DFT code, r²SCAN+SOC single point with density of states (20 atoms, 72 k-points, 576-point k-mesh for the density of states): 2.2 min on 16 vCPUs (Intel Xeon).", "Together these used 4.2 vCPU-hours."]}}